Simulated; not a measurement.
{"formula": "Nb3Mo", "space_group": "P4/mmm", "property": "optical response and colour of a metal", "method": {"name": "r²SCAN", "program": "dft", "known_error": "In our tests on 21 metals, its reflectance near 633 nm missed the measured one by 4 percentage points in the median, but by 19 to 28 in copper, TiN and AuAl₂, and in an earlier test by 38 in VN."}, "notes": ["The spectrum is that of independent particles, without local fields or spin–orbit coupling. The free electrons' damping isn't calculated, but taken as 0.1 eV. The transitions between bands are smeared by 0.1 eV, and their lifetimes, which would smooth peaks and dips, are left out.", "A reflectance is a flat surface's at normal incidence, and the colour is that of its mirror reflection in daylight. They and ε are means over polarisations. The film is free-standing and has that mean ε, and the sunlight is AM1.5G. The sphere is far smaller than the wavelength, and a value for a range is a mean over photon energy.", "The lowest plasmon is taken as the first energy at which ε₁ rises through zero with an ε₂ under 2, or under 5 if that zero is sharp. The strongest peak of energy loss can lie far higher. Over 8 eV ε₁ often grazes zero, so the plasmon can be many eV wide, and another zero could have counted. Its energy hasn't been tested against measurement."], "values": {"unscreened_plasma_energy_of_free_electrons_eV": 8.46, "least_unscreened_plasma_energy_over_polarisations_eV": 8.39, "polarisation_of_plasmon_and_onset": "none, as they are those of the mean ε", "lowest_plasmon_eV": 10.89, "interband_onset_eV": null, "reflectance_percent": {"450 nm": 60, "550 nm": 58, "633 nm": 58, "650 nm": 58}, "permittivity_at_633_nm": {"ε1": -2.4, "ε2": 23}, "interband_ε2": {"0.5 eV": 48, "0.75 eV": 19, "1 eV": 16, "1.25 eV": 20, "1.5 eV": 22, "2 eV": 23, "3 eV": 19, "5 eV": 20}, "plasmonic_quality_−ε1/ε2_at_633_nm": 0.1, "colour_CIELAB": {"L*": 81, "a*": 0, "b*": -2, "C*": 2}, "sunlight_absorbed_by_an_opaque_piece_percent": 31, "daylight_through_a_10_nm_film_percent": 17, "width_of_hyperbolic_range_eV": 0.0, "absorption_of_a_small_sphere_in_water_um2_per_um3": {"400 to 700 nm": 11, "700 to 1350 nm": 4.2}, "mean_interband_ε2_from_800_to_2500_nm": 21}, "structure": {"cell": {"a": 4.609, "c": 3.255}, "sites": [["Nb", "1a", 0, 0, 0], ["Nb", "2e", 0, 0.5, 0.5], ["Mo", "1c", 0.5, 0.5, 0]], "relaxed_in": "r²SCAN", "starting_structure": "a calculated one from the Alexandria database"}, "ground_state": {"method": "r²SCAN", "program": "dft", "energy_above_hull_meV_per_atom": 25, "magnetic_order": "none"}, "notes_on_the_results": {"notes": ["The free electrons' plasma energy is 8.46 eV (8.4 across c and 8.6 along c). The mean ε₁ first rises through zero at 3.59 eV, but with an ε₂ of 15 that is too damped to count as a plasmon. The lowest zero that is sharp, or has little loss, is the plasmon at 10.89 eV.", "Up to 8 eV, the mean ε₂ of the transitions between bands has local peaks of 24 at 2.4 eV and 22 at 4.8 eV. It is already over 1 at 0.3 eV, the lowest energy that is looked at, so no onset is given. A clear window, in which it stays under 1 just above the plasmon, is looked for only where the plasmon lies under 5 eV.", "The absorption of a small sphere of it in water has no strong, clear peak between 0.5 and 5 eV, but rises to 25 μm² per μm³ by 5 eV. The sphere's plasmon needs ε₁ near −3.5 and a small ε₂.", "From 3.89 eV to 4.23 eV, ε₁ is negative for one polarisation and positive for another. But to count as hyperbolic it has to be larger in size than ε₂ in both, and no such range is 0.05 eV wide. Within that stretch it comes nearest at 3.98 eV, where ε is 1.6 + 18i across c and −1.9 + 20i along c."]}, "run_times": {"this_property": ["r²SCAN single point with independent-particle optics (4 atoms, 882 k-points, 441-point k-mesh for the optics, 70 bands, k·p interpolation between the k-points): 27 s on 4 vCPUs (AMD EPYC)."]}}